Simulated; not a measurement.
{"formula": "Tl3Mn2SnBr9", "space_group": "P-3m1", "property": "refractive index and optical absorption", "method": {"name": "r²SCAN+U+rVV10 by independent particles, moved to HSE06's gap, without excitons, local fields, phonons or spin–orbit coupling", "program": "dft", "known_error": "We have no test on magnets, and in our tests on 54 other crystals with direct gaps over 1.2 eV, it missed the refractive index measured below the gap by 3% on average."}, "notes": ["In a magnet one shift for all transitions is crude, and those within an ion's own shell, which colour many such crystals, are missing. If p, d or f levels of Tl form a band edge, spin–orbit coupling mixes them, which can brighten a weak or forbidden transition, though not one that parity forbids.", "Spin–orbit coupling, which is left out, narrows the band gap by an estimated 0.24 eV, and may move the onsets by as much.", "The onsets share the error of HSE06's gap. In our tests on 44 magnetic insulators of 3d metals, HSE06 missed the measured gap, mostly an edge of absorption, by 0.7 eV on average, and was usually too wide.", "The remaining notes are on the crystal's structure and ground state.", "In our tests on five chlorides and bromides, the gap in r²SCAN with a U was up to 1.5 eV too narrow.", "With spin–orbit coupling a gap in r²SCAN+U+rVV10 is usually too narrow, so it needn't be nearer the real one than the gap without.", "r²SCAN+U+rVV10 can choose the wrong magnetic order, or give one to a crystal that really has none."], "values": {"refractive_index_at_long_wavelengths": 2.14, "electronic_permittivity": 4.57, "refractive_index_at_589_nm": 2.25, "refractive_index_at_589_nm_by_polarisation": {"across c": 2.24, "along c": 2.28}, "birefringence_at_long_wavelengths": 0.035, "birefringence_at_589_nm": 0.04, "abbe_number": 13, "onset_of_direct_absorption_at_1_per_μm_eV": 3.47, "onset_above_band_gap_eV": 0.38, "onset_of_direct_absorption_at_10_per_μm_eV": 3.52, "direct_absorption_at_589_nm_per_μm": 0, "efficiency_of_an_ideal_solar_cell_0.5_μm_thick_by_direct_absorption_percent": 1.3}, "structure": {"cell": {"a": 7.576, "c": 9.742}, "sites": [["Tl", "1a", 0, 0, 0], ["Tl", "2d", "1/3", "2/3", 0.2723], ["Mn", "2d", "1/3", "2/3", 0.8369], ["Sn", "1b", 0, 0, 0.5], ["Br", "3e", 0.5, 0, 0], ["Br", "6i", 0.168, 0.832, 0.6907]], "relaxed_in": "r²SCAN+U+rVV10 (U = 1.7 eV on Mn)", "starting_structure": "a calculated one from the Alexandria database"}, "ground_state": {"method": "r²SCAN+U+rVV10", "program": "dft", "energy_above_hull_meV_per_atom": 81, "magnetic_order": "antiferromagnetic"}, "notes_on_the_results": {"notes": ["Every transition is moved up by 0.52 eV, which makes the least direct gap 3.42 eV, as in HSE06. The band gap in HSE06 is 3.09 eV, and without phonons nothing is absorbed between the two.", "The transition across r²SCAN+U+rVV10's least direct gap, at L, is forbidden or nearly so: its Kane energy 2|p|²/m is under 0.01 eV. The first transition at that point whose mean Kane energy is 1 eV or more lies 0.63 eV higher.", "The polarisations' onsets lie close together: their spread, from where one reaches 1 per μm to where all do, is 0.03 eV.", "Up to 10 eV, the mean ε₂, smoothed by 0.1 eV, has peaks of 2.4 at 3.6 eV, 3.3 at 4.4 eV and 7.8 at 6.6 eV.", "Sunlight (AM1.5G) offers 1.4 mA/cm² above the band gap of 3.09 eV, of which a film 500 nm thick on a mirror, with no reflection at its front, absorbs 0.5 by direct transitions. With only the radiative loss of a perfect absorber with that gap, a film's efficiency would be 1.3%. With so indirect a gap a real film also absorbs with a phonon's help, as silicon does, and could be far more efficient."]}, "run_times": {"this_property": ["HSE06 single point with band energies (15 atoms, 18 k-points, bands at 3 k-points, spin-polarised): 96 s on 16 vCPUs (Intel Xeon).", "PBEsol+U single point (15 atoms, 9 k-points, spin-polarised): 13 s on 4 vCPUs (Intel Xeon).", "HSE06 single point (15 atoms, 18 k-points, spin-polarised): 40 s on 16 vCPUs (Intel Xeon).", "r²SCAN+U+rVV10 single point with independent-particle optics (15 atoms, 100 k-points, 167 bands, k·p interpolation between the k-points, spin-polarised): 2.6 min on 16 vCPUs (Intel Xeon).", "r²SCAN+U+rVV10 single point with independent-particle optics (15 atoms, 100 k-points, 1 k-point for the optics, 45 empty bands, spin-polarised): 97 s on 16 vCPUs (Intel Xeon).", "Together these used 1.7 vCPU-hours."]}}